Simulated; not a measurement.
{"formula": "Sc9Ni5Ge8", "space_group": "Immm", "property": "Bader charges", "method": {"name": "r²SCAN, with Bader's analysis of the density", "program": "our DFT code", "known_error": "In our tests on over 100 crystals, our DFT code's and VASP's mean charges of an element differed by 0.01 e in the median, and by about 0.3 e at most, in perchlorates, where our DFT code's match a calculation with all the electrons."}, "notes": ["Sites are numbered by element in the order of the structure's list, and are given only where an element's atoms differ by 0.05 e or more.", "A Bader charge is not an oxidation state: in a salt it's usually smaller, and in an alloy it also counts how the atoms share the space.", "Our own script averages the atoms' charges, and gives any maximum of the density on a bond between two like atoms of a non-metal or metalloid to those atoms.", "Electrons between the atoms, as in an electride, count as an atom's unless the density has a maximum there."], "structure": {"cell": {"a": 3.926, "b": 8.983, "c": 21.049}, "sites": [["Sc", "2a", 0, 0, 0], ["Sc", "4j", 0.5, 0, 0.2253], ["Sc", "4j", 0.5, 0, 0.3884], ["Sc", "8l", 0, 0.2995, 0.4145], ["Ni", "2c", 0.5, 0.5, 0], ["Ni", "8l", 0, 0.2261, 0.1946], ["Ge", "4g", 0, 0.3223, 0], ["Ge", "4i", 0, 0, 0.1323], ["Ge", "8l", 0, 0.1402, 0.305]], "relaxed_in": "r²SCAN", "starting_structure": "a calculated one from the Materials Project"}, "values": {"mean_charges_e": {"Sc": 1.48, "Ni": -0.6, "Ge": -1.29}, "charges_of_unlike_sites_e": {"Sc1": 1.2, "Sc2": 1.58, "Sc3": 1.55, "Sc4": 1.46, "Ni1": -0.68, "Ni2": -0.58, "Ge1": -1.81, "Ge2": -1.59, "Ge3": -0.88}, "mean_basin_volumes_Å3": {"Sc": 12.0, "Ni": 15.8, "Ge": 23.0}}, "ground_state": {"method": "r²SCAN", "program": "our DFT code", "energy_above_hull_meV_per_atom": 61, "magnetic_order": "none"}, "run_times": {"this_property": ["Our DFT code, r²SCAN single point with Bader charges (22 atoms, 320 k-points): 34 s on 16 vCPUs (AMD EPYC)."]}}